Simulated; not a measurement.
{"formula": "BaNiRuO6", "space_group": "C2", "property": "Mössbauer parameters", "of": {"nucleus": "99Ru"}, "method": {"name": "r²SCAN", "program": "dft", "known_error": "In our tests its isomer shifts missed 11 measured ones by 0.06 mm/s on average, of a range of 1.9."}, "notes": ["The parameters are for atoms at rest. Velocities are for the γ ray of 89.4 keV. They are calculated without the U, on the structure and in the magnetic order that r²SCAN+U gave. The coupling is eQVzz, for the excited level's tabulated quadrupole moment Q of +231 mb (Stone, IAEA, INDC(NDS)-0833, 2021).", "The hyperfine field rests on the calculated magnetic order, leaves out its orbital and dipolar parts, which can be as large, and isn't given as a value. In our tests on two oxides, with parallel spins, it was 0.9 and 2.9 times the measured one.", "The isomer shift is against Ru metal, from the density at the nucleus by a straight line that is fitted to the measured shifts of 11 sites. Four of those are complex ions, which we calculated in salts of our own choice. We haven't compared this nucleus's calculated couplings with measured ones.", "The gradients are those of the magnetic state, whose order, uneven filling of the orbitals or slight distortion can give a site a gradient or an asymmetry that the structure's symmetry forbids.", "The gradient at Ru depends on how its open d shell is filled, which spin–orbit coupling, left out here, can change. In our tests on four salts of Fe with nearly degenerate d orbitals, the splittings were mostly 1.6 to 3 times too large.", "The remaining notes are on the crystal's structure and ground state.", "r²SCAN+U can choose the wrong magnetic order, or give one to a crystal that really has none."], "caution": "The crystal's structure or ground state is in some doubt; see the notes after the results.", "values": {"sites": {"Ru": {"isomer_shift_mm_per_s": 0.49, "quadrupole_coupling_mm_per_s": -1.22, "Vzz_1e21_V_per_m2": -15.8, "asymmetry": 0.33, "Vzz_axis": "along c", "contact_hyperfine_field_T": null}}}, "structure": {"cell": {"a": 5.057, "b": 9.005, "c": 5.593, "beta": 91.35}, "sites": [["Ba", "2a", 0, 0, 0], ["Ni", "2b", 0, 0.3343, 0.5], ["Ru", "2b", 0, 0.6676, 0.5], ["O", "4c", 0.099, 0.5127, 0.3059], ["O", "4c", 0.201, 0.8077, 0.3139], ["O", "4c", 0.2096, 0.207, 0.3013]], "relaxed_in": "r²SCAN+U (U = 2.4 eV on Ni)", "starting_structure": "a calculated one from the Alexandria database"}, "ground_state": {"method": "r²SCAN+U", "program": "dft", "energy_above_hull_meV_per_atom": 85, "magnetic_order": "antiferromagnetic"}, "notes_on_the_results": {"notes": ["At Ru the calculation gives a contact hyperfine field of size 14.5 T.", "By Löwdin's projections, Ru's d orbitals hold 5.87 electrons, and dxy + dx²−y² − (dxz + dyz)/2 − dz² is −0.20, with z along the axis of Vzz. These counts move charge from anions to cations, so they compare only between sites with like neighbours, and to about 0.03 electron. A positive imbalance makes Vzz more positive, but uneven p orbitals, which aren't counted, often outweigh it.", "The remaining notes are on the crystal's structure and ground state.", "The electrons with a U may settle in several states, and this is the lowest that a search found in this cell.", "The crystal has moments on Ru, which has no U, and in our tests on such compounds the gap in r²SCAN+U was typically a third of HSE06's.", "The ground state leaves out spin–orbit coupling, which is strong on Ru, and can change or remove the moments, and with them the order and any gap."]}, "run_times": {"this_property": ["r²SCAN single point (18 atoms, 36 k-points, spin-polarised): 79 s on 4 vCPUs (AMD EPYC).", "r²SCAN single point, 2 runs (18 atoms, 144 k-points, spin-polarised): 58 to 70 s each on 16 vCPUs (AMD EPYC).", "r²SCAN single point with electric field gradients (18 atoms, 144 k-points, spin-polarised): 67 s on 16 vCPUs (AMD EPYC).", "Together these used 57 vCPU-minutes."]}}